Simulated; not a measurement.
{"formula": "Ta5Al3C", "space_group": "P6_3/mcm", "property": "phonon-limited electrical resistivity", "method": {"name": "Harmonic phonons and their coupling to the electrons by linear response in r²SCAN, without spin–orbit coupling, and then the Boltzmann equation, whose result our own script scales to the converged plasma energy", "program": "dft", "known_error": "In our tests it gave 0.35 to 1.6 times the measured resistivities of 37 compounds, and typically 0.85 times."}, "notes": ["The mesh of phonons stands for a supercell 16 Å wide. The electrons' smearing of 0.4 eV, with which the phonons were calculated, can hide a weak charge-density wave. For the sums over the Fermi surface, the phonons and their coupling were interpolated onto a much denser mesh.", "The resistivity that is given without an axis is the inverse of the conductivity's mean over directions, the mean free path is a mean too, and the plasma energy a root mean square.", "Spin–orbit coupling is left out, which may matter with Ta.", "In our tests on 20 superconductors, λ in r²SCAN was typically 1.5 times the value inferred from experiment."], "caution": "Some of these results are doubtful; see the notes after them.", "structure": {"cell": {"a": 7.762, "c": 5.315}, "sites": [["Ta", "4d", "1/3", "2/3", 0], ["Ta", "6g", 0.2323, 0, 0.25], ["Al", "6g", 0.5914, 0, 0.25], ["C", "2b", 0, 0, 0]], "relaxed_in": "r²SCAN", "starting_structure": "a calculated one from the Materials Project"}, "values": {"resistivity_300K_microohm_cm": 47, "resistivity_by_axis_300K_microohm_cm": {"a": 68, "c": 28}, "resistivity_rise_300K_percent_per_K": 0.37, "resistivity_77K_microohm_cm": 7.7, "resistivity_of_8nm_wire_along_best_of_three_axes_300K_microohm_cm": 41, "current_weighted_mean_free_path_300K_nm": 6.4, "drude_lifetime_300K_fs": 12, "electronic_thermal_conductivity_by_wiedemann_franz_300K_W_per_m_K": 16, "plasma_energy_eV": 2.9, "plasma_energy_by_axis_eV": {"a": 2.5, "c": 3.7}, "root_mean_square_fermi_speed_1e6_m_per_s": 0.41, "states_of_both_spins_at_fermi_level_per_eV_per_atom": 0.3, "electron_phonon_coupling_lambda": 0.37, "transport_electron_phonon_coupling": 0.35, "phonon_energy_below_which_half_of_the_transport_coupling_lies_meV": 14, "phonon_energy_below_which_half_of_the_resistivity_at_77K_lies_meV": 13}, "ground_state": {"method": "r²SCAN", "program": "dft", "energy_above_hull_meV_per_atom": 42, "magnetic_order": "none"}, "notes_on_the_results": {"notes": ["The ground state is a semimetal, whose bands overlap by under 0.5 eV, so the values depend strongly on where the functional puts the bands' edges. Two such crystals that we compared with measurements got only about a third of their measured resistivities.", "In μΩ cm, the resistivity is 1207 times the transport coupling, λ_tr, over the square of the plasma energy in eV, times 0.93 for how fully 300 K excites the phonons, and times 1.01 for the rest: the current favours the states that scatter least, and the bands change within kT of the Fermi level. The rise with temperature and the value at 77 K are by Ziman's formula, which at 77 K lay 10 to 80% above the full Boltzmann equation in our tests.", "The wire is a square one along c, the best of three directions at right angles, whose walls scatter every electron diffusely. Wires in other directions may differ: in our two tests on cubic metals, they gave up to 7% more in NiAl, and about twice as much in ReO₃.", "The mean free path isn't scaled to the converged plasma energy, and its convergence with the mesh for the Fermi surface wasn't checked. With an eighth of the points on the mesh for the Fermi surface, the resistivity comes out 1% lower, and the wire's differs by 1%. The full mesh's density of states is within 3% of the converged one. The phonons' own mesh wasn't refined. At q = (0, 0, 0.5) and q = (0.5, 0, 0.5) in the reciprocal axes of the cell that is given, where a distortion would double the primitive cell, the phonons are merely interpolated, so an instability there could be missed."]}, "run_times": {"this_property": ["r²SCAN single point (18 atoms, 45 k-points): 9 s on 4 vCPUs (Intel Xeon).", "r²SCAN single point (18 atoms, 490 k-points): 8 s on 16 vCPUs (AMD EPYC).", "r²SCAN relaxation (18 atoms, 175 k-points, 2 steps): 12 s on 16 vCPUs (Intel Xeon).", "r²SCAN DFPT electron–phonon coupling with its ground state, Boltzmann resistivity and Eliashberg equations (18 atoms, 96 k-points, 12-point q-mesh, 2,592-point fine k- and q-mesh): 16 min on 60 vCPUs (Intel Xeon).", "Together these used 16 vCPU-hours."]}}